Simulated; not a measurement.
{"formula": "CdTe", "space_group": "F-43m", "property": "point defect", "of": {"defect": "Te on Cd's site"}, "method": {"name": "r²SCAN+rVV10 supercell at one k-point, searched from several starting structures in PBEsol, corrected for its size, and set against HSE06's band edges, with the energies of the states that are stable or nearly so from a larger supercell of 128 atoms", "program": "VASP 6.6.1, with our DFT code for the band edges and the permittivity, and pydefect 0.10.1 for the correction", "known_error": "This sort of defect wasn't checked systematically, but donors' levels deeper than 0.1 eV were 0.4 eV from measured ones on average, and anion vacancies' 0.6 eV; formation energies were 0.5 eV off for Schottky and Frenkel pairs, nearly all in halides, and a like calculation of neutral oxygen vacancies was 0.8 eV off; those tests had no larger supercell."}, "notes": ["Charges from +4 to −2 were calculated, in a supercell of 54 atoms whose images lie 13.8 Å apart. There, at one mean-value k-point, away from Γ, VASP relaxed 30 defect structures with PBEsol, and then, with r²SCAN+rVV10, the best at each charge that the defect held. A relaxation stops, often at its first step in the second functional, once it is predicted to gain under 4 meV more in the first or 8 meV in the second, and that gain is counted. One that runs out of steps may have up to 50 meV left. The size correction (after Kumagai and Oba) uses a static permittivity of 10.5.", "The remaining notes are on the crystal's structure and ground state.", "Without spin–orbit coupling, a narrow gap in r²SCAN+rVV10 of a compound of Sb, Te, Hg or Tl can be too wide as well as too narrow.", "With spin–orbit coupling a gap in r²SCAN+rVV10 is usually too narrow, so it needn't be nearer the real one than the gap without."], "caution": "Some of these results are doubtful; see the notes after them.", "structure": {"cell": {"a": 6.52}, "sites": [["Cd", "4a", 0, 0, 0], ["Te", "4c", 0.25, 0.25, 0.25]], "relaxed_in": "r²SCAN+rVV10", "starting_structure": "a measured one from the Crystallography Open Database"}, "values": {"host_band_gap_eV": 1.57, "stable_charges": [2, 1, 0, -1, -2], "transition_levels": [{"charges": "+2/+1", "above_valence_band_eV": 0.15, "below_conduction_band_eV": 1.42}, {"charges": "+1/0", "above_valence_band_eV": 0.48, "below_conduction_band_eV": 1.09}, {"charges": "0/-1", "above_valence_band_eV": 1.32, "below_conduction_band_eV": 0.25}, {"charges": "-1/-2", "above_valence_band_eV": 1.32, "below_conduction_band_eV": 0.25}], "formation_energy_with_fermi_level_at_valence_band_top_eV": {"+2": 0.82, "+1": 0.97, "0": 1.46, "-1": 2.77, "-2": 4.1}, "formation_energy_with_fermi_level_in_mid_gap_eV": 1.46, "growth_for_these_energies": {"favours_the_defect": "most", "chemical_potentials_from_elements_at_0_K_eV": {"Te": 0.0, "Cd": -1.03}, "in_equilibrium_with": ["elemental Te"]}, "opposite_growth": {"chemical_potentials_from_elements_at_0_K_eV": {"Te": -1.03, "Cd": 0.0}, "in_equilibrium_with": ["elemental Cd"], "adds_to_formation_energy_eV": 2.07}, "unpaired_electrons": {"+2": 0, "+1": 1, "0": 0, "-1": 1, "-2": 0}, "capture_of_a_carrier": {"charge_before": 1, "captures": "electron", "zero_phonon_line_eV": 1.09, "relaxation_energy_eV": 0.39, "mean_phonon_energy_meV": 13, "huang_rhys_factor": null, "classical_barrier_to_nonradiative_capture_eV": 0.32, "emission_peak_if_radiative_eV": 0.71, "emission_width_at_300_K_eV": 0.34}}, "ground_state": {"method": "r²SCAN+rVV10", "program": "our DFT code", "energy_above_hull_meV_per_atom": 0, "magnetic_order": "none"}, "notes_on_the_results": {"notes": ["Aligned by the mean electrostatic potential, HSE06's valence-band top lies 0.22 eV below r²SCAN+rVV10's, and its conduction-band bottom 0.19 eV above r²SCAN+rVV10's, whose gap is 1.17 eV with the supercell's settings. These values leave out spin–orbit coupling, which narrows the ground state's gap by 0.26 eV. Unless it is said below, a deep level stays put while those edges move, so its depth changes by that edge's shift.", "With r²SCAN+rVV10, VASP also relaxed the states that are stable or nearly so in a larger supercell, of 128 atoms whose images lie 18.4 Å apart, and corrected them likewise. That changed their energies by +0.06 eV at +2, +0.13 eV at +1, +0.09 eV at 0, +0.28 eV at −1 and +0.29 eV at −2. The results include those changes, while the structures, the relaxation that follows a capture and any other state's energy are the first cell's. Counting from the valence-band top, the first cell alone gave (+2/+1) at 0.08 eV; (+1/0) at 0.53 eV; (0/−1) at 1.13 eV; (−1/−2) at 1.31 eV. A still larger cell might move (0/−1) by up to as much again, either way.", "At a charge of +2, it has 4 Te at 2.88 to 3.03 Å, where Cd had 4 Te at 2.82 Å. At a charge of +1, with one unpaired electron and 84% of the atoms' spin on two Te, it has 4 Te at 2.89 to 3.39 Å, where Cd had 4 Te at 2.82 Å, and lies 0.8 Å off the site. At a charge of 0, it has 3 Te at 2.86 to 2.97 Å, where Cd had 4 Te at 2.82 Å, and lies 1.1 Å off the site. At a charge of −1, with one unpaired electron and 64% of the atoms' spin on one Te, it has 3 Te at 2.92 to 3.45 Å, where Cd had 4 Te at 2.82 Å, and lies 1.6 Å off the site. At a charge of −2, it has 2 Cd at 2.91 Å and 2 Te at 2.95 to 3.08 Å, where Cd had 4 Te at 2.82 Å, and lies 1.9 Å off the site, and one Te atom has moved 1.6 Å away from the defect's site.", "At a charge of +1 the defect can capture an electron from the conduction-band bottom, which frees 1.09 eV. The atoms then move, by 17.8 amu^½ Å in mass-weighted distance, and give 0.39 eV to phonons, so the emission peaks at 0.71 eV. Of that relaxation, 0.06 eV is the correction for the cell's size, mostly for the ions' polarisation beyond it. The motion and its forces are only those within the cell. By the forces that set off that motion, the phonons' mean energy is 13 meV, and so the Huang–Rhys factor is 30. That makes the band 0.17 eV wide at half its height in the cold, and 0.34 eV at 300 K. The two states' parabolas cross 0.32 eV up, which is the classical barrier to capture without light. Any error in HSE06's gap passes into these energies. Stiff modes rule the phonons' mean energy, and far softer ones the atoms' motion, so that Huang–Rhys factor can't be trusted. In our tests in GaN, this method's emission peaks were 0.15 to 0.9 eV too low.", "That near the valence-band top, and at so high a charge, (+2/+1) may not lie in the gap at all, given the error of the correction for the cell's size. That near the conduction-band bottom, and at so high a charge, (−1/−2) may not lie in the gap at all, given the error of the correction for the cell's size.", "The level (+2/+1) lies inside r²SCAN's own valence band, and would leave the gap if it moved with that edge to HSE06's. The charge −1 is stable by only 0.01 eV, which is within this method's error, so it may not be stable at all. Places off the site weren't searched at a charge of +4, and so small an ion may lie lower at one. Only the nearest neighbours are listed, so longer bonds may be left out."]}, "run_times": {"this_property": ["Our DFT code, r²SCAN single point, 2 runs (2 atoms): 2 s (5×5×5 k-mesh) and 3 s (8×8×8 k-mesh) on 4 vCPUs (Intel Xeon 6975P-C).", "Our DFT code, r²SCAN single point with band energies, 3 runs (2 atoms): from 3 s (7×7×7 k-mesh, bands at 4 k-points) to 5 s (5×5×5 k-mesh, bands at 2 k-points) on 4 vCPUs, summing to 12 s.", "Our DFT code, HSE06 single point (2 atoms, 6×6×6 k-mesh): 4 s on 16 vCPUs (AMD EPYC).", "Our DFT code, r²SCAN DFPT Γ-point phonons, permittivity and Born charges with their ground state (2 atoms, 7×7×7 k-mesh, 10×10×10 k-mesh for the density and further k-points of its own for the field's response): 36 s on 4 vCPUs (AMD EPYC).", "pydefect, finite-size charge corrections, 32 runs: 2 to 3 s each on 4 vCPUs, summing to 67 s.", "Its runs, timed or not, include those on the perfect crystal, and any on an element, but not those behind its hull of competing phases."]}}